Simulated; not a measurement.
{"formula": "La2Cu2GeSi", "space_group": "P-6m2", "property": "phonon-limited electrical resistivity", "method": {"name": "Harmonic phonons and their coupling to the electrons by linear response in r²SCAN, without spin–orbit coupling, and then the Boltzmann equation, whose result our own script scales to the converged plasma energy", "program": "dft", "known_error": "In our tests it gave 0.35 to 1.6 times the measured resistivities of 37 compounds, and typically 0.85 times."}, "notes": ["Ge and Si are ordered here on sites with like surroundings, over which a real sample may mix them at random. The resistivity is the ordered model's. Scattering by disorder is left out, and can far outweigh the phonons', so the disordered alloy's may be many times higher.", "The mesh of phonons stands for a supercell 13 Å wide. The electrons' smearing of 0.4 eV, with which the phonons were calculated, can hide a weak charge-density wave. For the sums over the Fermi surface, the phonons and their coupling were interpolated onto a much denser mesh.", "The resistivity that is given without an axis is the inverse of the conductivity's mean over directions, the mean free path is a mean too, and the plasma energy a root mean square.", "The wire is a square one along the best of three directions at right angles, whose walls scatter every electron diffusely. Wires in other directions may differ: in our two tests on cubic metals, they gave up to 7% more in NiAl, and about twice as much in ReO₃.", "In our tests on 20 superconductors, λ in r²SCAN was typically 1.5 times the value inferred from experiment."], "caution": "Some of these results are doubtful; see the notes after them.", "structure": {"cell": {"a": 4.265, "c": 8.297}, "sites": [["La", "2g", 0, 0, 0.2489], ["Cu", "1c", "1/3", "2/3", 0], ["Cu", "1f", "2/3", "1/3", 0.5], ["Ge", "1d", "1/3", "2/3", 0.5], ["Si", "1e", "2/3", "1/3", 0]], "relaxed_in": "r²SCAN", "starting_structure": "a calculated one from the Open Quantum Materials Database"}, "values": {"resistivity_300K_microohm_cm": 56, "resistivity_by_axis_300K_microohm_cm": {"a": 42, "c": 200}, "resistivity_rise_300K_percent_per_K": 0.36, "resistivity_77K_microohm_cm": 9.8, "resistivity_of_8nm_wire_along_best_of_three_axes_300K_microohm_cm": 81, "current_weighted_mean_free_path_300K_nm": 11, "drude_lifetime_300K_fs": 20, "electronic_thermal_conductivity_by_wiedemann_franz_300K_W_per_m_K": 13, "plasma_energy_eV": 2.1, "plasma_energy_by_axis_eV": {"a": 2.4, "c": 1.2}, "root_mean_square_fermi_speed_1e6_m_per_s": 0.39, "states_of_both_spins_at_fermi_level_per_eV_per_atom": 0.24, "electron_phonon_coupling_lambda": 0.21, "transport_electron_phonon_coupling": 0.22, "phonon_energy_below_which_half_of_the_transport_coupling_lies_meV": 13, "phonon_energy_below_which_half_of_the_resistivity_at_77K_lies_meV": 13}, "ground_state": {"method": "r²SCAN", "program": "dft", "energy_above_hull_meV_per_atom": 2, "magnetic_order": "none"}, "notes_on_the_results": {"notes": ["In μΩ cm, the resistivity is 1207 times the transport coupling, λ_tr, over the square of the plasma energy in eV, times 0.96 for how fully 300 K excites the phonons, and times 0.99 for the rest: the current favours the states that scatter least, and the bands change within kT of the Fermi level. The rise with temperature and the value at 77 K are by Ziman's formula, which at 77 K lay 10 to 80% above the full Boltzmann equation in our tests.", "The mean free path isn't scaled to the converged plasma energy, and its convergence with the mesh for the Fermi surface wasn't checked. With an eighth of the points on the mesh for the Fermi surface, the resistivity comes out 2% lower, and changes by up to 2% along single directions, and the wire's differs by 1%. The full mesh's density of states is within 3% of the converged one. The phonons' own mesh wasn't refined. At q = (0.5, 0, 0) and q = (0.5, 0, 0.5) in the reciprocal axes of the cell that is given, where a distortion would double the primitive cell, the phonons are merely interpolated, so an instability there could be missed."]}, "run_times": {"this_property": ["r²SCAN single point, 2 runs (6 atoms): 7 s (81 k-points) and 17 s (864 k-points) on 4 vCPUs (Intel Xeon).", "r²SCAN relaxation (6 atoms, 405 k-points, 2 steps): 14 s on 4 vCPUs (Intel Xeon).", "r²SCAN DFPT electron–phonon coupling with its ground state, Boltzmann resistivity and Eliashberg equations (6 atoms, 486 k-points, 18-point q-mesh, 9,216-point fine k- and q-mesh): 10 min on 60 vCPUs (Intel Xeon).", "Together these used 10 vCPU-hours."]}}